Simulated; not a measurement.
{"material": "Er₃Si₅ on AlN(000-1)", "family": "contacts to nitride semiconductors", "design": {"semiconductor": "AlN", "face": "(000-1)", "contact": "Er3Si5"}, "name": "Er₃Si₅ on AlN(000-1)", "semiconductor": "AlN", "semiconductor_face": "(000-1)", "contact": "Er3Si5", "contact_structure": "AlB₂ type with ordered vacancies", "contact_space_group": "P-62m", "spin": "none, so any magnetic order is left out", "terminating_element": null, "segregated_element": null, "method": "Periodic cells of alternating semiconductor and contact, each with two interfaces and its own orientation of the contact, which takes the strain. The learned potential PET-MAD chose each cell's endings and arrangement. Our DFT code then relaxed all but the semiconductor's middle in r²SCAN (PAW, 480 eV). A barrier joins r²SCAN's Fermi level to the bulk's HSE06 band edges through the electrostatic potential in that middle, with spin–orbit coupling in the valence edge. It is the named face's, and the interface energy is the mean of that face's and the opposite one's. The interface energy is against the bulk semiconductor and the strained contact, whose strain energy is the learned potential's, at the chemical potentials given, which are in the middle of any range that is left free, and against the pure element for any added atoms. That with no reservoir has each cell at the potentials that favour it least, of those that the two crystals allow. A relaxation has settled once its forces are under 0.12 eV/Å and the next step promises under 0.03 eV, or once they are under 0.35 eV/Å and two steps have gained under 0.03 eV.", "check_against_measurements": {"summary": "This method failed its comparison with measurements on such contacts. Against published electron barriers of 13 contacts on GaN and AlN, it was 1.16 eV off (root mean square), though studies of n-type and p-type layers differ by more than that among themselves. Within one study, the difference between two contacts was 1.00 eV off, which is worse than the 0.42 eV of predicting none. AlGaN₂, BN, most compounds and interface energies are unchecked. That comparison came before the search was made to favour stoichiometric faces, and a rerun of most of its cases was still worse than predicting none. The calculated gaps of GaN and AlN are 3.15 and 5.61 eV, against a measured 3.43 (Liu et al., MRS Proceedings) and 6.02 (Physical Review B 82, 075208, 2010). So these values are this method's, and aren't known to be a real contact's.", "properties": {}}, "known_limit": "Where our DFT code holds a lanthanide's 4f shell in the core, it uses pslibrary's PAW files with an added f projector. That projector was set by agreement with VASP, so a repeat in VASP isn't wholly independent.", "notes": ["with one cell, the barrier is that of the arrangement found, and another search could give a different one", "on this polar face the barrier is rough, as the potential's slope in the semiconductor's middle is followed in a straight line to the face", "the 4f electrons of Er are held in the core, as for a trivalent atom", "every interface is clean and at 0 K; the search lets the outer 3 to 4 Å of each crystal mix, which for a reactive metal can take up most or all of the contact, as that may be only 11 Å thick", "the search is short and can miss the lowest arrangement, and the barriers have no image lowering or band bending", "the k-mesh is shifted to leave out the zone's centre, so states at a band's very edge aren't sampled; a negative barrier means that the Fermi level lies in the band, and its size is rough", "VASP supplied the band edges' small steps from the k-mesh to the true extrema, and the spin–orbit shift", "the learned potential was given Y in place of Er", "in choosing the cells, any more or less N than a stoichiometric face has was priced at whichever end of the semiconductor's range of chemical potentials favours it least", "the search could add or remove outer atoms, so the element that meets the contact needn't be the one that usually ends this face"], "electron_barrier_eV": 1.87, "hole_barrier_eV": 3.74, "hse06_band_gap_eV": 5.61, "interface_energy_J_per_m2": 1.26, "interface_energy_with_no_reservoir_J_per_m2": 1.4, "values_are": "means over the cells", "cells_without_a_result": 0, "barrier_standard_error_eV": 0.27, "barrier_standard_error_is": "from the 0.27 eV by which such a contact's cells usually scatter", "chemical_potentials_against_the_elements_eV": {"Al": -1.63, "N": -1.63, "Er": -0.93, "Si": -0.56}, "cells": [{"contact_face": "(0001)", "contact_strains_percent": [-4.8, -4.8], "area_angstrom2": 33.4, "formula": "Al36Er12N36Si19", "electron_barrier_eV": 1.87, "hole_barrier_eV": 3.74, "interface_energy_J_per_m2": 1.26, "rough_electron_barrier_at_the_opposite_face_eV": 2.59, "k_mesh": [6, 6, 1], "largest_force_eV_per_angstrom": 0.063, "relaxation_settled": true, "thickest_mixed_layer_angstrom": 0.0, "contact_atoms": 31, "contact_atoms_over_3.6_angstrom_from_the_semiconductors": 24, "structure_from_the_learned_potential": {"lattice_angstrom": [[6.212, 0.0, 0.0], [3.106, 5.38, 0.0], [1.278, 0.673, 40.223]], "species": ["Er", "Er", "Er", "Si", "Si", "Si", "Si", "Al", "Al", "Al", "Al", "N", "N", "N", "N", "Al", "Al", "Al", "Al", "N", "N", "N", "N", "Al", "Al", "Al", "Al", "N", "N", "N", "N", "Al", "Al", "Al", "Al", "N", "N", "N", "N", "Al", "Al", "Al", "Al", "N", "N", "N", "N", "Al", "Al", "Al", "Al", "N", "N", "N", "N", "Al", "Al", "Al", "Al", "N", "N", "N", "N", "Al", "Al", "Al", "Al", "N", "N", "N", "N", "Al", "Al", "Al", "Al", "N", "N", "N", "N", "Er", "Er", "Er", "Si", "Si", "Si", "Si", "Si", "Er", "Er", "Er", "Si", "Si", "Si", "Si", "Si", "Er", "Er", "Er", "Si", "Si", "Si", "Si", "Si"], "cartesian_positions_angstrom": [[0.899, 1.179, -14.996], [7.003, 4.617, -14.909], [3.864, 3.132, -14.902], [8.991, 5.135, -12.744], [5.708, 2.526, -12.735], [1.909, 2.677, -12.722], [5.193, 5.084, -12.699], [4.735, 2.679, -10.272], [6.136, 5.366, -10.254], [9.294, 5.359, -10.247], [1.589, 2.69, -10.223], [4.611, 0.881, -9.705], [3.167, 3.568, -9.669], [1.505, 0.905, -9.643], [6.252, 3.594, -9.636], [4.642, 0.894, -7.762], [3.126, 3.582, -7.749], [6.223, 3.59, -7.732], [1.538, 0.901, -7.735], [9.302, 5.377, -7.184], [4.671, 2.682, -7.176], [1.567, 2.694, -7.173], [3.095, 0.005, -7.173], [-0.005, -0.001, -5.267], [7.77, 2.691, -5.262], [6.21, 5.381, -5.262], [4.663, 2.686, -5.263], [4.657, 0.895, -4.685], [6.214, 3.586, -4.688], [1.549, 0.896, -4.689], [3.11, 3.586, -4.687], [4.659, 0.897, -2.781], [6.212, 3.586, -2.781], [1.553, 0.897, -2.781], [3.106, 3.586, -2.781], [0.0, 0.0, -2.193], [7.765, 2.69, -2.193], [6.212, 5.38, -2.193], [4.659, 2.69, -2.193], [0.0, 0.0, -0.294], [7.765, 2.69, -0.294], [6.212, 5.38, -0.294], [4.659, 2.69, -0.294], [4.659, 0.897, 0.294], [6.212, 3.586, 0.294], [1.553, 0.897, 0.294], [3.106, 3.586, 0.294], [4.659, 0.897, 2.193], [6.212, 3.586, 2.193], [1.553, 0.897, 2.193], [3.106, 3.586, 2.193], [0.0, 0.0, 2.781], [7.765, 2.69, 2.781], [6.212, 5.38, 2.781], [4.659, 2.69, 2.781], [0.003, 0.002, 4.667], [7.764, 2.691, 4.667], [6.213, 5.38, 4.671], [4.661, 2.688, 4.667], [4.662, 0.896, 5.287], [6.21, 3.585, 5.287], [1.553, 0.9, 5.285], [3.106, 3.587, 5.278], [3.107, 3.587, 7.151], [1.559, 0.902, 7.164], [6.204, 3.591, 7.167], [4.66, 0.89, 7.167], [3.106, 0.002, 7.78], [3.117, 5.372, 7.79], [7.768, 2.702, 7.79], [4.647, 2.687, 7.791], [0.052, 0.004, 9.654], [3.109, 0.004, 9.652], [7.736, 2.733, 9.653], [4.641, 2.646, 9.656], [4.671, 0.871, 10.301], [6.183, 3.594, 10.302], [1.572, 0.919, 10.32], [3.107, 3.589, 10.483], [5.089, 3.805, 12.341], [2.272, 1.854, 12.346], [8.214, 5.276, 12.362], [7.011, 3.207, 14.434], [4.671, 1.855, 14.436], [0.799, 0.497, 14.442], [3.122, 0.06, 14.463], [3.126, 3.642, 14.498], [8.243, 5.346, 16.615], [5.144, 3.74, 16.616], [2.195, 1.851, 16.617], [3.128, 3.647, 18.791], [3.123, 0.061, 18.793], [0.803, 0.494, 18.792], [7.019, 3.216, 18.793], [4.662, 1.853, 18.796], [8.246, 5.343, 20.969], [5.142, 3.743, 20.969], [2.203, 1.855, 20.966], [3.142, 3.637, 23.127], [3.139, 0.072, 23.13], [0.808, 0.48, 23.119], [7.019, 3.234, 23.125], [4.705, 1.854, 23.179]]}, "structure_relaxed_in_r2scan": {"lattice_angstrom": [[6.212, 0.0, 0.0], [3.106, 5.38, 0.0], [1.243, 0.72, 39.878]], "species": ["Er", "Er", "Er", "Si", "Si", "Si", "Si", "Al", "Al", "Al", "Al", "N", "N", "N", "N", "Al", "Al", "Al", "Al", "N", "N", "N", "N", "Al", "Al", "Al", "Al", "N", "N", "N", "N", "Al", "Al", "Al", "Al", "N", "N", "N", "N", "Al", "Al", "Al", "Al", "N", "N", "N", "N", "Al", "Al", "Al", "Al", "N", "N", "N", "N", "Al", "Al", "Al", "Al", "N", "N", "N", "N", "Al", "Al", "Al", "Al", "N", "N", "N", "N", "Al", "Al", "Al", "Al", "N", "N", "N", "N", "Er", "Er", "Er", "Si", "Si", "Si", "Si", "Si", "Er", "Er", "Er", "Si", "Si", "Si", "Si", "Si", "Er", "Er", "Er", "Si", "Si", "Si", "Si", "Si"], "cartesian_positions_angstrom": [[0.981, 1.117, -14.974], [7.012, 4.516, -14.867], [3.878, 3.11, -14.861], [9.005, 5.125, -12.742], [5.772, 2.475, -12.734], [1.95, 2.603, -12.711], [5.207, 5.096, -12.694], [4.732, 2.682, -10.298], [6.133, 5.373, -10.275], [9.288, 5.365, -10.27], [1.591, 2.69, -10.24], [4.607, 0.888, -9.702], [3.167, 3.573, -9.671], [1.502, 0.908, -9.638], [6.253, 3.6, -9.644], [4.639, 0.897, -7.781], [3.126, 3.584, -7.767], [6.223, 3.594, -7.752], [1.535, 0.903, -7.749], [9.299, 5.38, -7.177], [4.672, 2.686, -7.171], [1.566, 2.698, -7.167], [3.093, 0.007, -7.166], [-0.007, 0.001, -5.274], [7.769, 2.693, -5.27], [6.208, 5.383, -5.27], [4.662, 2.688, -5.272], [4.656, 0.897, -4.677], [6.214, 3.588, -4.68], [1.548, 0.898, -4.681], [3.11, 3.588, -4.679], [4.659, 0.897, -2.781], [6.212, 3.586, -2.781], [1.553, 0.897, -2.781], [3.106, 3.586, -2.781], [0.0, 0.0, -2.193], [7.765, 2.69, -2.193], [6.212, 5.38, -2.193], [4.659, 2.69, -2.193], [0.0, 0.0, -0.294], [7.765, 2.69, -0.294], [6.212, 5.38, -0.294], [4.659, 2.69, -0.294], [4.659, 0.897, 0.294], [6.212, 3.586, 0.294], [1.553, 0.897, 0.294], [3.106, 3.586, 0.294], [4.659, 0.897, 2.193], [6.212, 3.586, 2.193], [1.553, 0.897, 2.193], [3.106, 3.586, 2.193], [0.0, 0.0, 2.781], [7.765, 2.69, 2.781], [6.212, 5.38, 2.781], [4.659, 2.69, 2.781], [0.003, 0.003, 4.679], [7.763, 2.692, 4.679], [6.213, 5.381, 4.684], [4.66, 2.689, 4.679], [4.663, 0.896, 5.275], [6.209, 3.586, 5.275], [1.554, 0.902, 5.274], [3.107, 3.588, 5.268], [3.108, 3.588, 7.162], [1.561, 0.906, 7.175], [6.203, 3.592, 7.176], [4.663, 0.89, 7.177], [3.107, 0.003, 7.751], [3.121, 5.374, 7.766], [7.766, 2.707, 7.767], [4.647, 2.686, 7.768], [0.055, 0.01, 9.66], [3.109, 0.005, 9.653], [7.731, 2.735, 9.662], [4.642, 2.645, 9.665], [4.674, 0.86, 10.259], [6.172, 3.601, 10.264], [1.584, 0.93, 10.27], [3.107, 3.59, 10.426], [5.066, 3.845, 12.327], [2.335, 1.83, 12.323], [8.17, 5.208, 12.331], [6.999, 3.178, 14.348], [4.669, 1.841, 14.35], [0.794, 0.483, 14.347], [3.122, 0.038, 14.385], [3.118, 3.627, 14.409], [8.224, 5.301, 16.479], [5.119, 3.756, 16.487], [2.233, 1.836, 16.481], [3.121, 3.634, 18.632], [3.124, 0.041, 18.635], [0.799, 0.485, 18.632], [7.007, 3.183, 18.629], [4.666, 1.839, 18.64], [8.223, 5.293, 20.78], [5.115, 3.771, 20.772], [2.248, 1.839, 20.776], [3.134, 3.632, 22.88], [3.134, 0.047, 22.893], [0.801, 0.473, 22.866], [7.014, 3.211, 22.87], [4.687, 1.845, 22.938]]}}], "notes_on_the_results": {"notes": ["the search could add or remove atoms at the chemical potentials given, as if from a reservoir, and the interface energy includes what that gained; had the two crystals been their only source, with pure elements left over, the same cells would give 1.40 J/m², or less if those elements reacted in turn"]}, "run_times": ["structure search with the learned potential PET-MAD (103 atoms): 448 s on 16 vCPUs (AMD EPYC).", "r²SCAN relaxation in our DFT code (103 atoms): 179 s on 16 vCPUs (AMD EPYC).", "r²SCAN single point in our DFT code (103 atoms): 334 s on 16 vCPUs (Intel Xeon)."]}